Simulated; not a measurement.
{"formula": "La2Mo2O9", "space_group": "P1", "property": "Pockels effect", "method": {"name": "r²SCAN perturbation theory for χ⁽²⁾, the Raman tensors, the Born charges and the vibrations at Γ, in a clamped cell at 0 K and at low optical frequency", "program": "The DFT code, with our own scripts for combining those by Veithen, Gonze and Ghosez's formula", "known_error": "In our tests on ten bulk crystals with gaps over 1.5 eV in r²SCAN, a main entry was typically 16% from the measured one and 0.6 to 1.3 times it, but three or four times off against films of AlN and GaN, and other entries were rougher."}, "notes": ["r is in Voigt's notation, with x along a and y in the plane of a and b. Symmetry gives the entries that aren't listed, and all change sign in the inverted crystal.", "Each largest value is over all polarisations of the light and directions of the field. The field's sense, which isn't given, is the one that makes r positive, and its parts' signs follow that.", "A field E changes the refractive index n by −n³rE/2.", "The electrons' and the ions' parts are given for the six largest entries only.", "The remaining notes are on the crystal's structure and ground state.", "In a wide-gap oxide of Ti, V, Nb, Ta, Mo or W, the gap in r²SCAN is typically 0 to 15% below the measured edge of absorption, by our tests."], "caution": "The crystal's structure or ground state is in some doubt; see the notes after the results.", "values": {"largest_r_pm_per_V": 7.41, "largest_n3r_pm_per_V": 72.0, "largest_n3r_over_the_permittivity_along_the_field_pm_per_V": 2.92, "of_the_largest_r": {"light_polarised": "at θ = 87° from z and φ = −5° from x", "field": "at θ = 76° from z and φ = 167° from x", "electrons_part_pm_per_V": 0.67, "ions_part_pm_per_V": 6.74, "clamped_permittivity_along_the_field": 25.6, "vibrations_that_give_most": [{"frequency_cm-1": 92, "part_pm_per_V": 1.74, "kinetic_energy": "65% on La and 27% on O"}, {"frequency_cm-1": 65, "part_pm_per_V": 1.07, "kinetic_energy": "59% on La and 32% on O"}, {"frequency_cm-1": 59, "part_pm_per_V": 1.06, "kinetic_energy": "37% on O, 31% on La and 31% on Mo"}]}, "of_the_largest_n3r_over_the_permittivity": {"light_polarised": "at θ = 81° from z and φ = −8° from x", "field": "at θ = 77° from z and φ = 145° from x", "refractive_index": 2.134, "r_pm_per_V": 6.94, "electrons_part_pm_per_V": 0.56, "ions_part_pm_per_V": 6.39, "clamped_permittivity_along_the_field": 23.0, "vibrations_that_give_most": [{"frequency_cm-1": 92, "part_pm_per_V": 1.74, "kinetic_energy": "65% on La and 27% on O"}, {"frequency_cm-1": 65, "part_pm_per_V": 1.06, "kinetic_energy": "59% on La and 32% on O"}]}, "r_pm_per_V": {"r11": -6.98, "r43": -3.12, "r31": -2.59, "r13": 2.03, "r22": -1.81, "r42": 1.72, "r52": 1.61, "r41": 1.6, "r23": 1.55, "r21": -1.39, "r12": 1.26, "r63": 1.08, "r33": 1.03, "r62": -1.02, "r53": -0.71, "r32": -0.58, "r61": 0.52, "r51": 0.06}, "electrons_parts_pm_per_V": {"r11": -0.65, "r43": -0.27, "r31": -0.21, "r13": 0.22, "r22": -0.16, "r42": 0.14}, "ions_parts_pm_per_V": {"r11": -6.32, "r43": -2.85, "r31": -2.38, "r13": 1.81, "r22": -1.65, "r42": 1.58}, "refractive_indices_for_light_polarised": {"at θ = 69° from z and φ = 83° from x": 2.024, "at θ = 22° from z and φ = −120° from x": 2.11, "at θ = 82° from z and φ = −10° from x": 2.134}}, "structure": {"cell": {"a": 7.049, "b": 7.21, "c": 7.323, "alpha": 93.56, "beta": 90.48, "gamma": 88.6}, "sites": [["La", "1a", 0, 0, 0], ["La", "1a", 0.2243, 0.4189, 0.3032], ["La", "1a", 0.5139, 0.2349, 0.8321], ["La", "1a", 0.744, 0.7601, 0.5812], ["Mo", "1a", 0.0463, 0.4173, 0.7728], ["Mo", "1a", 0.1914, 0.9126, 0.4744], ["Mo", "1a", 0.5294, 0.7876, 0.0215], ["Mo", "1a", 0.7017, 0.2966, 0.3609], ["O", "1a", 0.0478, 0.0057, 0.6553], ["O", "1a", 0.1965, 0.3296, 0.9676], ["O", "1a", 0.212, 0.0704, 0.3015], ["O", "1a", 0.2578, 0.3506, 0.6272], ["O", "1a", 0.3657, 0.681, 0.1657], ["O", "1a", 0.3533, 0.9614, 0.9479], ["O", "1a", 0.4094, 0.8444, 0.5642], ["O", "1a", 0.5364, 0.256, 0.1753], ["O", "1a", 0.5798, 0.5974, 0.8576], ["O", "1a", 0.5673, 0.4993, 0.4459], ["O", "1a", 0.6667, 0.1195, 0.5116], ["O", "1a", 0.7178, 0.8383, 0.1839], ["O", "1a", 0.7033, 0.9432, 0.8522], ["O", "1a", 0.8563, 0.2843, 0.8597], ["O", "1a", 0.9132, 0.2711, 0.2247], ["O", "1a", 0.9069, 0.4335, 0.5476], ["O", "1a", 1.02, 0.6583, 0.8346], ["O", "1a", 1.0519, 0.7246, 0.3853]], "relaxed_in": "r²SCAN", "starting_structure": "a calculated one from the Materials Project"}, "ground_state": {"method": "r²SCAN", "program": "dft", "energy_above_hull_meV_per_atom": 18, "magnetic_order": "none"}, "notes_on_the_results": {"notes": ["The electrons' response keeps r²SCAN's own gap, which is about 3.1 eV on its k-mesh, though a mesh can miss the band edges. The cell is clamped, as above its acoustic resonances, so the part that a piezoelectric strain adds is left out.", "The product n³r is largest for about the same light and field as r.", "The remaining notes are on the crystal's structure and ground state.", "The crystal's relaxation moved far from the starting structure.", "Another structure of this formula, one built by analogy in space group P-1, lies 18 meV per atom below the crystal."]}, "run_times": {"this_property": ["r²SCAN DFPT Raman tensors and χ⁽²⁾ with their ground state (26 atoms, 3×3×3 k-mesh, further k-points of its own for the field's response): 3.8 min on 16 vCPUs (AMD EPYC).", "r²SCAN DFPT Γ-point phonons, permittivity and Born charges with their ground state (26 atoms, 36 k-points, further k-points of its own for the field's response): 2.7 min on 16 vCPUs (Intel Xeon).", "Together these used 1.7 vCPU-hours."]}}